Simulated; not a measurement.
{"defect": "Ga in place of In", "passivant": "H", "place": "3.7 Å into the bixbyite In₂O₃ from interface 1, bixbyite In₂O₃(001) under amorphous Al₂O₃", "stack": "amorphous Al₂O₃ on bixbyite In₂O₃(001)", "series": ["H beside an impurity on one In site of bixbyite In₂O₃ (at In38) in a stack of amorphous Al₂O₃ on bixbyite In₂O₃(001), by the impurity"], "model": "The clean cell has 230 atoms and is 10.2 × 10.2 Å in the plane. It repeats 15 Å of bixbyite In₂O₃ and 12 Å of amorphous Al₂O₃, with no vacuum. The periodic stack has 15 Å of bixbyite In₂O₃(001), at its own lattice, and 12 Å of amorphous Al₂O₃, with two abrupt interfaces and no hydrogen. The glass was melted and quenched between the crystal's faces, with springs to keep the crystal whole, on the learned potential NEP89, and then annealed on the learned potential PET-MAD, while a restraint kept the layers from polarising along the normal. This one was chosen from 8 that r²SCAN relaxed, by their energies, gaps, built-in fields and odd coordinations. r²SCAN aged it by keeping whichever of 140 local disturbances lowered it, and relaxed its atoms and its period. It is one model of many possible local structures. The disorder of so small a cell leaves a built-in field of about 0.5 V/nm in the film, in HSE06, which shifts its levels with depth.", "method": "Plane-wave PAW DFT in our DFT code, with waves that fade out about a cutoff of 510 eV and end at 561, the one k-point (¼, ¼, ¼) and 0.01 eV of Gaussian smearing. The meta-GGA r²SCAN and the screened hybrid HSE06 each relaxed all the atoms, at a fixed lattice. The learned potential PET-MAD, which knows no charge, relaxed 46 starts of the bare defect and 80 with the passivant, and proposed their forms. Rough neutral single points, and then the relaxed states' orbitals, suggested which charges could be stable with the Fermi level between about -0.2 and 2.9 eV on HSE06's scale below. No charge past ±4 was tried, nor past ±2 in a cell that differs from the clean one only by an O atom or an added H. r²SCAN relaxed the likeliest forms, and any that were built by rule, with the charge 0 or −1 when bare and +1 or 0 with the passivant. In each charge that the bare defect or the passivated one held, it also relaxed any new form among the lowest two that another learned potential found from those forms and 32 or more distortions. For the bare and the passivated defect that search had two rounds, whose starts and forms are counted together, repeats included. The second had more and other distortions, and handed up to twice as many forms to r²SCAN. HSE06 relaxed the lowest of them, and further starts. Each charge's lowest state was then solved again with a free spin and a search for lower electronic states. A charge counts only if it stays at the defect, and its periodic images are removed by this study's own solution of Komsa and Pasquarello's model for layered dielectrics. The single points are only of the charges that HSE06 holds. So small a cell can't show a shallow level. A layer's band edges are calculated apart, in the same functional on a k-mesh, and lined up by the potential at its inner atoms. They are the bulk material's, and lack a thin layer's confinement, though a monolayer's are those of the lone sheet. A crystal's have r²SCAN's shift from spin–orbit coupling, which nothing else has, and a glass's lie in the tails of its bands. No energy has vibrations or temperature.", "known_errors": "Against 10 measured activation energies of H₂'s reaction with dangling bonds and of the H's loss, with zero-point terms, HSE06 was 0.35 eV off on average (16% of their size). That missed our marks, but beat predicting no change between like cases. The others' mean misses were: HISS 0.36 eV (17%), r²SCAN 0.39 eV (18%). At the Si and Ge of a channel, its barriers counted from H₂ in the gas were on average 0.33 eV too low (21%), and its energies to free an H atom 0.48 eV too high (18%). Some of the measured barriers count from H₂ dissolved in the oxide, which could move that first error by 0.1 eV (6%) either way. Those are all in Si, SiGe, SiC or SiO₂, and no other material's, passivant's or step's energy was checked. r²SCAN's anharmonic X–H stretches were on average 2.6% from 12 measured ones, some of them on free surfaces. That failed our check, as it did no better between like cases than predicting no change. Against 10 measured levels of dangling bonds at Si and SiC under SiO₂, HSE06 was 0.58 eV off on average (28% of the gap). That failed our check, as it did no better between like cases than predicting no change. On Si its +1/0 levels were on average 0.31 eV too low (28%), and its 0/−1 levels 0.13 eV too high (12%). On SiC those of a C adatom over a second-layer C, which may not be the measured centre, were 2.01 eV too high (62%). Against 46 measured levels of main-group defects in bulk crystals, placed in the middle of such stacks' channels, HSE06 gave a value for 43, and was 0.13 eV off on average (7% of the gap). That missed our marks, but beat predicting no change between like cases. Against 24 measured levels of transition metals placed likewise, HSE06 was 0.18 eV off on average (13% of the gap). That passed our check. Against 9 measured levels in insulators, which are less surely assigned, HSE06 gave a value for 7, and was 0.54 eV off on average (8% of the insulator's calculated gap), mostly too low. That missed our marks, but beat predicting no change between like cases. Against 36 measured valence offsets at insulators, HSE06 was 0.73 eV off on average (36% of their size), mostly too low. That missed our marks, but beat predicting no change between like cases. HSE06's isotropic hyperfine couplings were a median of 22% from 9 measured ones. That missed our marks, but beat predicting no change between like cases. A 4×4 k-mesh moved r²SCAN's formation energies of seven defects by up to 0.03 eV (about 1%) in a stack on Si that is 12 Å wide, and a Si vacancy's by 0.18 eV (about 5%) in one of 11 Å. The search for forms had one round unless the method says two, and it can miss a lower one, above all in a glass. After one round, a harder search put some charge over 0.1 eV lower in r²SCAN in 18 of 70 random defects, by 0.55 eV on average (19% of those formation energies) and up to 1.3. After two, a third round did so in 8 of 50 others, by 0.47 eV on average (23% of those formation energies) and up to 1.0. A state with fewer than two unpaired electrons had our DFT code's light search for lower electronic states, and its standard one lowered none of 180 such states. In 139 defects, VASP's r²SCAN levels on the same structures differed by 0.02 eV on average (0.8% of the first layer's HSE06 gap). In 73 cases drawn at random, a wider search from another seed found a passivated form over 0.1 eV lower in r²SCAN for 21, by up to 3.44 eV (74% of its binding energy). In 69 cases, VASP's r²SCAN binding energy on the same structures differed by 0.03 eV on average (0.5%).", "notes": ["The lone interstitial: In HSE06's charge +1 it brings the new bond O84–H231.", "Bare: None of the other charges that were tried gave HSE06 a deep level in that range. This cell can't show a shallow level.", "With the passivant: Other charges were tried only in r²SCAN, which gave none that HSE06 took up. This cell can't show a shallow level.", "The interstitial H that some binding energies count from isn't at the named place in every charge. In HSE06 its charge +1 lies 3.9 Å into the bixbyite In₂O₃."], "conventions": "Edges, levels and orbitals count from each functional's own valence edge of bixbyite In₂O₃, where that layer comes nearest to the bare defect, though a lone interstitial inside that layer counts from the edge at its own place. A built-in field makes that edge vary with depth, which moves any energy that changes the charge. A binding energy is what it takes to remove the passivant, and a reaction energy is negative where passivation gives energy off. An energy at an edge or at mid-gap has the Fermi level there in bixbyite In₂O₃, and each defect in its lowest held charge. Atoms keep their numbers in the clean stack, added ones follow those, and z runs across the layers. Each near atom is at its periodic image nearest the defect, so a bond may cross the cell's edge. An IAO charge is an atom's charge in our DFT code's intrinsic atomic orbitals.", "band_edges_eV": {"HSE06": {"bixbyite In₂O₃": {"valence": 0.0, "conduction": 2.6}, "amorphous Al₂O₃": {"valence": -0.14, "conduction": 5.3}}, "HISS": {"bixbyite In₂O₃": {"valence": 0.0, "conduction": 3.55}, "amorphous Al₂O₃": {"valence": -0.22, "conduction": 6.29}}, "TASK": {"bixbyite In₂O₃": {"valence": 0.0, "conduction": 2.67}, "amorphous Al₂O₃": {"valence": -0.09, "conduction": 6.03}}, "r²SCAN": {"bixbyite In₂O₃": {"valence": 0.0, "conduction": 1.67}, "amorphous Al₂O₃": {"valence": -0.02, "conduction": 4.35}}, "G₀W₀ from HSE06, in the bulk crystal, on HSE06's scale, with no like correction to the defect's levels": {"known_error": "G₀W₀'s edges aren't shown to be better than the hybrids'. It has no vertex terms or vibrations, its gap of Si is 1.41 eV, or 26% over the 1.12 measured at room temperature, and a start from r²SCAN made seven crystals' gaps 6 to 15% narrower.", "bixbyite In₂O₃": {"valence": -0.86, "conduction": 2.54}}}, "binding_energy_eV": {"against a free H atom": {"at the valence edge": {"HSE06": 5.13, "HISS": 5.72, "r²SCAN": 4.38}, "at mid-gap": {"HSE06": 3.83, "HISS": 3.95, "r²SCAN": 3.54}, "at the conduction edge": {"HSE06": 2.53, "HISS": 2.18, "r²SCAN": 2.71}}, "against interstitial H, as found at one place 7.3 Å into the bixbyite In₂O₃": {"at the valence edge, where HSE06 gives that the charge +1": {"HSE06": 0.06, "r²SCAN": 0.06}, "at mid-gap, where HSE06 gives that the charge +1": {"HSE06": 0.06, "r²SCAN": 0.06}, "at the conduction edge, where HSE06 gives that the charge +1": {"HSE06": 0.06, "r²SCAN": 0.06}}}, "reaction_energy_at_mid-gap_eV": {"exchanging atoms with H₂ molecules": {"HSE06": -1.56, "HISS": -1.69, "r²SCAN": -1.21}}, "effect on the gap of bixbyite In₂O₃": {"bare, it is neutral across the gap; with the passivant, it has the charge +1 across the gap, as a fixed charge or an ionised donor": ["HSE06", "HISS", "r²SCAN"]}, "lowest_held_charges_as_the_Fermi_level_rises_through_that_gap": {"bare": {"HSE06": ["0"], "HISS": ["0"], "TASK": ["0"], "r²SCAN": ["0"]}, "passivated": {"HSE06": ["+1"], "HISS": ["+1"], "r²SCAN": ["+1"]}}, "charge_transition_levels_eV": {"bare": "No deep level was found.", "passivated": "No deep level was found."}, "agreement_of_the_functionals": {"spread_of_the_binding_energy_at_mid-gap": "0.41 eV, or 11% of HSE06's binding energy", "all_give_the_reaction_with_the_elements_one_sign": true, "all_give_one_effect_on_the_gap": true}, "bare_at_mid-gap_in_HSE06": [{"charge": "0", "net_spin_moment_mu_B": 0, "atoms": [{"atom": "Ga231", "bonds_angstrom": {"O82": 1.989, "O98": 2.014, "O69": 2.036, "O87": 2.037, "O67": 2.114, "O103": 2.217}, "iao_charge": 1.08}], "new_bonds_angstrom": {"O67–Ga231": 2.11, "O69–Ga231": 2.04, "O82–Ga231": 1.99, "O87–Ga231": 2.04, "O98–Ga231": 2.01, "O103–Ga231": 2.22}, "largest_move_of_a_host_atom_angstrom": {"within 5 Å": 0.17, "beyond": 0.04}, "included_correction_for_periodic_images_eV": 0.0}], "passivated_in_HSE06": [{"charge": "+1", "net_spin_moment_mu_B": 0, "atoms": [{"atom": "Ga231", "bonds_angstrom": {"O69": 1.965, "O82": 1.981, "O87": 2.026, "O67": 2.1, "O103": 2.123, "O98": 2.13}, "iao_charge": 1.08}, {"atom": "H232", "bonds_angstrom": {"O98": 0.979}, "iao_charge": 0.37}, {"atom": "In43", "bonds_angstrom": {"O114": 2.08, "O219": 2.092, "O103": 2.105, "O85": 2.164, "O113": 2.409}, "iao_charge": 1.28, "iao_charge_in_the_clean_stack": 1.26}, {"atom": "O98", "bonds_angstrom": {"H232": 0.979, "Ga231": 2.13, "In47": 2.218, "In33": 2.354}, "bond_angles_degrees": [81.5, 92.5, 97.7, 99.4, 126.2, 134.4], "iao_charge": -0.73, "iao_charge_in_the_clean_stack": -0.82}], "new_bonds_angstrom": {"O67–Ga231": 2.1, "O69–Ga231": 1.97, "O82–Ga231": 1.98, "O87–Ga231": 2.03, "O98–Ga231": 2.13, "O98–H232": 0.98, "O103–Ga231": 2.12}, "broken_bonds_angstrom": {"In43–O98": 2.76}, "largest_move_of_a_host_atom_angstrom": {"within 5 Å": 0.41, "beyond": 0.1}, "included_correction_for_periodic_images_eV": 0.06, "near_atoms_angstrom": {"O98": [-0.53, -0.54, 0.82], "Ga231": [1.16, -0.09, -0.41], "H232": [-1.16, 0.09, 0.41], "O82": [0.06, 1.34, -1.23], "O67": [-0.02, -1.32, -1.64], "O87": [2.12, 1.34, 0.64], "O103": [2.12, -1.32, 1.03], "In33": [-1.41, -2.36, -0.39], "In31": [-1.41, 0.23, -2.51], "O99": [-2.38, 1.31, 0.98], "In47": [-1.37, 0.33, 2.67], "O69": [2.59, -0.77, -1.57], "In36": [-1.48, 2.79, -0.33], "O84": [-2.8, -0.95, -1.28], "In43": [0.86, -2.36, 2.35], "O85": [-0.04, -3.56, 0.8], "O219": [0.15, -0.86, 3.62], "O65": [-2.77, 1.81, -1.75], "In30": [1.44, -2.29, -2.84], "In42": [3.62, 0.24, 1.73], "In35": [-3.98, 0.58, -0.34], "In37": [3.58, -2.31, -0.28], "O113": [-0.52, -3.89, 3.59], "O114": [2.03, -3.67, 3.47]}}], "hydrogen's_vibrations_in_r²SCAN": {"charge": "+1", "stretches_with_only_that_bond's_atoms_moving_per_cm": [{"bond": "O98–H232", "length_angstrom": 0.982, "with_H": {"harmonic": 3394, "anharmonic_fundamental": 3140}, "with_D": {"harmonic": 2471, "anharmonic_fundamental": 2336}}], "harmonic_modes_of_its_H_with_all_other_atoms_held_per_cm": [852, 992, 3301], "their_zero_point_energy_eV": {"H": 0.319, "D": 0.226}}, "higher_forms_with_the_passivant": {"charge +1": {"HSE06": [{"eV_higher": 0.17, "net_spin_moment_mu_B": 0, "new_bonds_angstrom": {"O67–Ga231": 2.05, "O69–Ga231": 1.95, "O82–Ga231": 1.85, "O87–Ga231": 2.07, "O98–Ga231": 1.97, "O103–H232": 0.97}}], "r²SCAN": [{"eV_higher": 0.18, "net_spin_moment_mu_B": 0, "new_bonds_angstrom": {"O67–Ga231": 2.04, "O69–Ga231": 1.96, "O82–Ga231": 1.85, "O87–Ga231": 2.06, "O98–Ga231": 1.98, "O103–H232": 0.97}}, {"eV_higher": 0.28, "net_spin_moment_mu_B": 0, "new_bonds_angstrom": {"O67–Ga231": 1.94, "O69–Ga231": 1.99, "O82–Ga231": 1.99, "O87–H232": 1.02, "O98–Ga231": 1.99, "O103–Ga231": 2.04}}, {"eV_higher": 0.34, "net_spin_moment_mu_B": 0, "new_bonds_angstrom": {"O67–Ga231": 2.12, "O69–Ga231": 1.98, "O82–Ga231": 2.12, "O82–H232": 0.98, "O87–Ga231": 2.03, "O98–Ga231": 2.05, "O103–Ga231": 2.0}, "broken_bonds_angstrom": {"In28–O82": 2.9}}, {"eV_higher": 0.46, "net_spin_moment_mu_B": 0, "new_bonds_angstrom": {"O67–H232": 0.97, "O69–Ga231": 2.0, "O82–Ga231": 2.02, "O87–Ga231": 1.88, "O98–Ga231": 1.95, "O103–Ga231": 2.07}}, {"eV_higher": 0.58, "net_spin_moment_mu_B": 0, "new_bonds_angstrom": {"O67–Ga231": 2.17, "O67–H232": 0.98, "O69–Ga231": 2.1, "O82–Ga231": 1.96, "O87–Ga231": 1.98, "O98–Ga231": 2.05, "O103–Ga231": 2.07}, "broken_bonds_angstrom": {"In31–O67": 2.99}}]}}, "charges_tried_and_not_held_with_the_passivant": {"r²SCAN": {"0": "an electron lay in the stack's own empty states, wholly or in part"}}, "run_times": ["r²SCAN relaxation in our DFT code, 53 runs (230 to 231 atoms): 50 to 1,712 s each on 16 vCPUs (AMD EPYC, AMD EPYC 9755, Intel Xeon, Intel Xeon 6975P-C).", "search of the defect's forms with the learned potential PET-MAD, 6 runs (230 to 231 atoms): 113 to 260 s each on 16 vCPUs (AMD EPYC, Intel Xeon).", "r²SCAN single point with a search for lower states in our DFT code, 6 runs (230 to 231 atoms): 100 to 210 s each on 16 vCPUs (AMD EPYC, Intel Xeon).", "r²SCAN rough single points on the proposed forms in our DFT code, 9 runs (230 to 231 atoms): 19 to 1,119 s each on 16 vCPUs (AMD EPYC, Intel Xeon).", "relaxations with a learned potential, and not DFT, 11 runs (230 to 231 atoms): 6 to 14 s each on one shared H100.", "HSE06 relaxation in our DFT code, 5 runs (230 to 231 atoms): 172 to 834 s each on 16 vCPUs (AMD EPYC, Intel Xeon, Intel Xeon 6975P-C).", "HSE06 single point with a search for lower states in our DFT code, 3 runs (230 to 231 atoms): 371 to 1,135 s each on 32 vCPUs (AMD EPYC, AMD EPYC 9755).", "HISS single point with a search for lower states in our DFT code, 3 runs (230 to 231 atoms): 462 to 1,156 s each on 32 vCPUs (AMD EPYC, AMD EPYC 9755).", "TASK single point with a search for lower states in our DFT code, 2 runs (230 atoms): 94 to 202 s each on 16 vCPUs (AMD EPYC, Intel Xeon).", "r²SCAN displacements of hydrogen in our DFT code (231 atoms): 329 s on 16 vCPUs (AMD EPYC).", "HSE06 relaxation in our DFT code, 5 runs (231 atoms): 11 to 20 s each on one H200.", "HSE06 single point with a search for lower states in our DFT code, 3 runs (231 atoms): 27 to 30 s each on one H200."]}